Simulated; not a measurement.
{"formula": "LaYAs2", "space_group": "P4/mmm", "property": "relaxed structure and formation energy", "method": {"name": "r²SCAN+rVV10", "program": "dft"}, "notes": ["A learned potential took the relaxation's first steps, and DFT finished it. No distortion of lower symmetry was looked for, except any that an order of spins or orbitals brings, so the crystal may be unstable against one.", "The hull is built from a list of measured and predicted phases of these elements, in the same method. Most of those were relaxed by a learned potential and then loosely by DFT, which in a few left the potential's cell as it was.", "In our tests the cohesive energies of 22 transition metals missed by 0.4 eV per atom on average, and a compound carries its elements' errors in proportion.", "The states at the Fermi level are averaged over about 0.1 eV.", "A label such as As1 counts that element's sites, in the structure's order."], "caution": "Some of these results are doubtful; see the notes after them.", "structure": {"cell": {"a": 4.248, "c": 5.998}, "sites": [["La", "1a", 0, 0, 0], ["Y", "1d", 0.5, 0.5, 0.5], ["As", "1b", 0, 0, 0.5], ["As", "1c", 0.5, 0.5, 0]], "relaxed_in": "r²SCAN+rVV10", "before_relaxation": {"source": "a calculated one from the Alexandria database", "space_group": "P4/mmm", "cell": {"a": 4.261, "c": 6.01}, "sites": [["La", "1a", 0, 0, 0], ["Y", "1d", 0.5, 0.5, 0.5], ["As", "1b", 0, 0, 0.5], ["As", "1c", 0.5, 0.5, 0]]}}, "values": {"formation_energy_eV_per_atom": -1.785, "energy_above_hull_meV_per_atom": 48, "cohesive_energy_eV_per_atom": 5.46, "band_gap_eV": 0.0, "states_at_fermi_level_per_eV_per_atom": 0.06, "unenhanced_sommerfeld_coefficient_mJ_per_K2_per_mol_of_atoms": 0.13, "density_g_per_cm3": 5.79, "volume_Å3_per_atom": 27.06, "magnetic_order": "none", "dimensions_of_bonding": 3, "is_polar": false, "nearest_neighbours_Å": {"La–As": 3.0, "Y–As": 3.0}, "neighbours": {"La": "6 As at 3.00 Å [LaAs₆ octahedron]", "Y": "6 As at 3.00 Å [YAs₆ octahedron]", "As1": "2 La at 3.00 Å and 4 Y at 3.00 Å", "As2": "2 Y at 3.00 Å and 4 La at 3.00 Å"}, "lowest_mixture_of_other_formulas": [{"formula": "LaAs", "space_group": "Fm-3m", "share_of_atoms": 0.5, "formation_energy_eV_per_atom": -1.834, "structure_is_from": "the Materials Project"}, {"formula": "YAs", "space_group": "Fm-3m", "share_of_atoms": 0.5, "formation_energy_eV_per_atom": -1.831, "structure_is_from": "the Materials Project"}], "energy_above_that_mixture_meV_per_atom": 48}, "notes_on_the_results": {"notes": ["Through its 6 As, La shares edges with 4 La and 8 Y, and corners with 6 La (La–As–La 180°). Through its 6 As, Y shares edges with 8 La and 4 Y, and corners with 6 Y (Y–As–Y 180°).", "The formation energy is relative to double hcp La, hcp Y (ferromagnetic in r²SCAN+rVV10, unlike the real metal; the moments lower that metal by about 40 meV per Y atom) and grey As.", "Another structure of this formula, one from Alexandria in space group R-3m, lies 36 meV per atom below the crystal. That structure has a formation energy of −1.820 eV per atom and 26.9 Å³ per atom, and is listed with 4 atoms in its primitive cell. On its own mesh of k-points, that structure's gap is zero in r²SCAN+rVV10.", "No lower state came from starting with parallel spins.", "It has no gap, as the valence and conduction bands overlap, by at least 0.21 eV."], "on_the_method": {"known_error": "On compounds with a large volume per atom in our tests, it missed measured formation enthalpies by 0.06 eV per atom and volumes by 1.7% on average. Its competing phases and elements may have used any of our builds. Put on one zero, their energies agreed within 0.13 meV per atom in nine of ten, but about one magnetic run in fifty ended in another state."}}, "run_times": {"relaxation_and_ground_state": ["The learned potential PET-MAD, first guess at the structure, which DFT may not use (4 atoms): 8 s on 4 vCPUs (AMD EPYC).", "r²SCAN+rVV10 single point, 4 runs (4 atoms): from 5 s (294 k-points, light settings) to 9 s (294 k-points, spin-polarised, light settings) on 4 vCPUs (AMD EPYC), summing to 30 s.", "r²SCAN+rVV10 relaxation (4 atoms, 360 k-points, 3 steps): 11 s on 4 vCPUs (AMD EPYC).", "r²SCAN+rVV10 relaxation (4 atoms, 1,936 k-points, 3 steps): 8 s on 16 vCPUs (AMD EPYC).", "r²SCAN+rVV10 single point with band energies, 2 runs (4 atoms, 392 k-points): 8 s (bands at 13 k-points) and 11 s (bands at 207 k-points) on 4 vCPUs (AMD EPYC).", "r²SCAN+rVV10 single point with band energies (4 atoms, 392 k-points, bands at 604 k-points): 8 s on 16 vCPUs (AMD EPYC).", "Together these used 8.8 vCPU-minutes."]}}